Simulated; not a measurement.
{"formula": "NaAgAl2S4", "space_group": "I-42m", "property": "Bader charges", "method": {"name": "r²SCAN, with Bader's analysis of the density", "program": "our DFT code", "known_error": "In our tests on over 100 crystals, our DFT code's and VASP's mean charges of an element differed by 0.01 e in the median, and by about 0.3 e at most, in perchlorates, where our DFT code's match a calculation with all the electrons."}, "notes": ["A Bader charge is not an oxidation state: in a salt it's usually smaller, and in an alloy it also counts how the atoms share the space.", "Our own script averages the atoms' charges, and gives any maximum of the density on a bond between two like atoms of a non-metal or metalloid to those atoms.", "The remaining notes are on the crystal's structure and ground state.", "r²SCAN puts Cu's and Ag's filled d levels too high, so such a compound's gap is typically 0.6 to 1.1 eV too narrow, and can close."], "structure": {"cell": {"a": 5.258, "c": 12.646}, "sites": [["Na", "2a", 0, 0, 0], ["Ag", "2b", 0, 0, 0.5], ["Al", "4d", 0, 0.5, 0.25], ["S", "8i", 0.2436, 0.2436, 0.3536]], "relaxed_in": "r²SCAN", "starting_structure": "a calculated one from the Alexandria database"}, "values": {"mean_charges_e": {"Na": 0.85, "Ag": 0.41, "Al": 2.34, "S": -1.49}, "mean_basin_volumes_Å3": {"Na": 9.5, "Ag": 24.5, "Al": 5.3, "S": 32.5}}, "ground_state": {"method": "r²SCAN", "program": "our DFT code", "energy_above_hull_meV_per_atom": 53, "magnetic_order": "none"}, "run_times": {"this_property": ["Our DFT code, r²SCAN single point with Bader charges (8 atoms, 200 k-points): 17 s on 4 vCPUs (Intel Xeon)."]}}